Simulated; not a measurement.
{"formula": "RbLi2CuSe2", "space_group": "I4/mmm", "property": "effective masses", "method": {"name": "r²SCAN+rVV10 without spin–orbit coupling or phonons, as the bare bands' conductivity masses, averaged over each edge's carriers at 300 K", "program": "The DFT code and BoltzTraP2 26.3.1", "known_error": "In our tests against HSE06 with spin–orbit coupling, r²SCAN's mean masses were 8% off for the electrons of 12 semiconductors and 13% off for the holes of nine, which were mostly too light."}, "notes": ["A carrier's mass is the harmonic mean over directions.", "The distance to the next band is the least at one k-point, among the states within 0.1 eV of the edge.", "Spin–orbit coupling splits a degenerate valence top, and can make the holes' density-of-states mass lighter.", "Coordinates of k are in the reciprocal axes of the conventional cell.", "The remaining notes are on the crystal's structure and ground state.", "r²SCAN+rVV10 puts Cu's and Ag's filled d levels too high, so such a compound's gap is typically 0.6 to 1.1 eV too narrow, and can close."], "structure": {"cell": {"a": 4.604, "c": 13.695}, "sites": [["Rb", "2a", 0, 0, 0], ["Li", "4d", 0, 0.5, 0.25], ["Cu", "2b", 0, 0, 0.5], ["Se", "4e", 0, 0, 0.3383]], "relaxed_in": "r²SCAN+rVV10", "starting_structure": "a calculated one, made by putting other elements into a structure from the Materials Project or the Crystallography Open Database and relaxing it with the learned potential PET-OMat"}, "values": {"electron_mass_mₑ": 0.4, "electron_masses_by_direction_mₑ": {"in the ab plane": 0.44, "along c": 0.34}, "electron_density_of_states_mass_mₑ": 0.41, "effective_density_of_conduction_states_at_300_K_per_cm3": 6.7e+18, "conduction_bottom_at": "Γ", "distance_to_the_next_conduction_band_eV": 1.26, "hole_mass_mₑ": 1.1, "hole_masses_by_direction_mₑ": {"in the ab plane": 1.9, "along c": 0.62}, "hole_density_of_states_mass_mₑ": 2.2, "effective_density_of_valence_states_at_300_K_per_cm3": 8.1e+19, "valence_top_at": "zone-boundary point k = (0, 0, 1)", "distance_to_the_next_valence_band_eV": 0.0}, "ground_state": {"method": "r²SCAN+rVV10", "program": "dft", "energy_above_hull_meV_per_atom": 62, "magnetic_order": "none"}, "notes_on_the_results": {"notes": ["Two bands meet at the valence top, to within 5 meV.", "The remaining notes are on the crystal's structure and ground state.", "The crystal's relaxation began in space group I4mm with 6 atoms in the primitive cell, and ended within 0.03 Å of the higher symmetry of space group I4/mmm."]}, "run_times": {"this_property": ["r²SCAN+rVV10 single point with band energies, 3 runs (6 atoms, 75 k-points): from 6 s (bands at 39 k-points) to 8 s (bands at 48 k-points) on 4 vCPUs, summing to 21 s.", "r²SCAN+rVV10 single point with band energies, 4 runs (6 atoms, 75 k-points): from 8 s (bands at 182 k-points) to 18 s (bands at 320 k-points) on 16 vCPUs (Intel Xeon), summing to 49 s.", "BoltzTraP2, band interpolation and Boltzmann transport (6 atoms, 3 bands, 480 irreducible k-points): 23 s on 4 vCPUs (AMD EPYC).", "Together these used 16 vCPU-minutes."]}}